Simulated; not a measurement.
{"formula": "Ti5MoGa3", "space_group": "P6_3/mcm", "property": "orbital make-up of the electronic states", "method": {"name": "r²SCAN, with Löwdin's projections of the states", "program": "our DFT code", "known_error": "In our tests on 61 crystals, our DFT code and VASP agreed within 0.05 eV on a centre and 1 point on a share nine times in ten, but another choice of orbitals often changes a share by 10 to 60% of itself, and typically moves a centre by 0.1 eV, or by 0.3 for an early metal's d and 0.7 for a metal's p."}, "notes": ["Our DFT code projects the states on free atoms' orbitals, made orthogonal by Löwdin's method, and our own script averages over energy, so counts and shares are approximate.", "A shell's centre is the mean energy of the middle 80% of its filled states, over all its element's atoms, and its marks are the means around their 10% and 90% points. Its count includes its share of the bonds, so a formally empty shell has one too.", "Energies are from the Fermi level, and states are counted down to −17 eV. A shell may have gaps between its marks, so its centre is a mean and needn't be a level. Weight in a distant band can pull a mark far out, and the centre too.", "Densities of states are of both spins, and are converged to about 5%, except beside narrow peaks and in dips. Those at the Fermi level are averaged over about 0.1 eV, so beside a steep edge they take in its tail.", "The rest of the states lies in shells that aren't named, such as most elements' outer s, or in no orbital, as between the atoms. Most metals' empty p shells aren't projected on, so their neighbours' counts and shares take in part of that weight.", "The remaining notes are on the crystal's structure and ground state.", "r²SCAN can give a metal moments that are too large, or that the real one lacks, and can choose the wrong order."], "caution": "The crystal's structure or ground state is in some doubt; see the notes after the results.", "values": {"filled_shells": {"Ti 3d": {"electrons_per_atom": 2.9, "centre_eV": -1.51, "lower_mark_eV": -4.2, "upper_mark_eV": -0.3}, "Mo 4d": {"electrons_per_atom": 5.3, "centre_eV": -2.24, "lower_mark_eV": -4.5, "upper_mark_eV": -0.8}, "Ga 4s": {"electrons_per_atom": 1.2, "centre_eV": -7.0, "lower_mark_eV": -8.3, "upper_mark_eV": -4.3}, "Ga 4p": {"electrons_per_atom": 2.6, "centre_eV": -2.61, "lower_mark_eV": -4.9, "upper_mark_eV": -1.1}}, "states_at_the_fermi_level_per_eV_per_atom": 0.63, "mean_states_per_eV_per_atom_in_ranges_from_the_fermi_level": {"−1.5 to 0 eV": 0.82, "−0.3 to 0 eV": 0.63, "0 to 0.3 eV": 0.74, "0 to 1.5 eV": 0.86}, "shares_at_the_fermi_level_percent": {"Ti 3d": 78, "Mo 4d": 9, "Ga 4p": 7, "Ga 4s": 1, "the rest": 6}, "states_at_the_fermi_level_per_eV_per_atom_of_its_element": {"Ti 3d": 0.88, "Mo 4d": 0.51, "Ga 4s": 0.015, "Ga 4p": 0.13}}, "structure": {"cell": {"a": 7.797, "c": 5.385}, "sites": [["Ti", "4d", "1/3", "2/3", 0], ["Ti", "6g", 0.3269, 0, 0.25], ["Mo", "2b", 0, 0, 0], ["Ga", "6g", 0.6632, 0, 0.25]], "relaxed_in": "r²SCAN", "starting_structure": "a calculated one from the Alexandria database"}, "ground_state": {"method": "r²SCAN", "program": "our DFT code", "energy_above_hull_meV_per_atom": 52, "magnetic_order": "ferromagnetic"}, "notes_on_the_results": {"notes": ["Within 1.5 eV of the Fermi level the density of states, per eV and atom and averaged over about 0.1 eV, is highest (1.35) at the upper end of that range. Within 1.5 eV of the Fermi level it is lowest (0.60) at −0.05 eV.", "The remaining notes are on the crystal's structure and ground state.", "In its magnetic order, a distortion shifts atoms by up to 0.03 Å, which is averaged out in the structure that is given."]}, "run_times": {"this_property": ["Our DFT code, r²SCAN single point with density of states, 2 runs (18 atoms, 252 k-points, 1,200-point k-mesh for the density of states, spin-polarised): 2.4 min each on 16 vCPUs."]}}